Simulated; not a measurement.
{"formula": "Cu2V2O7", "space_group": "P-1", "property": "band gap and magnetic moments under pressure", "method": {"name": "r²SCAN, from cells of slightly less and more volume with the shape and atoms relaxed, at 0 K", "program": "dft", "known_error": "In our tests of r²SCAN on nine mostly stiff crystals without moments, the gap's dE/d ln V was on average 1.0 eV from the measured one and its dE/dP 7 meV per GPa, though a soft crystal's error per GPa can be many times that, and those tests say nothing of a magnet's slopes."}, "notes": ["The remaining notes are on the crystal's structure and ground state.", "A real form can lie above another if it is made at high pressure or temperature. DFT can also misrank two forms, as r²SCAN puts rutile above anatase, and hcp Co above bcc.", "r²SCAN can choose the wrong magnetic order, or give one to a crystal that really has none."], "caution": "Some of these results are doubtful; see the notes after them.", "structure": {"cell": {"a": 5.049, "b": 5.82, "c": 9.4, "alpha": 99.45, "beta": 97.52, "gamma": 97.27}, "sites": [["Cu", "2i", 0.2181, 0.3506, 0.4956], ["Cu", "2i", 0.2319, 0.3517, 0.9882], ["V", "2i", 0.2118, 0.7631, 0.802], ["V", "2i", 0.3345, 0.8316, 0.2818], ["O", "2i", 0.0558, 0.1891, 0.1187], ["O", "2i", 0.0846, 0.6787, 0.1498], ["O", "2i", 0.1142, 0.6201, 0.6221], ["O", "2i", 0.2287, 0.0444, 0.3914], ["O", "2i", 0.3991, 0.0435, 0.8086], ["O", "2i", 0.4102, 0.5989, 0.8964], ["O", "2i", 0.4533, 0.6351, 0.38]], "relaxed_in": "r²SCAN", "starting_structure": "a measured one from the Crystallography Open Database"}, "values": {"gap_slope_with_pressure_meV_per_GPa": -3.7, "gap_slope_with_log_volume_eV": 0.26, "least_direct_gap_slope_with_log_volume_eV": -0.53, "log_moment_slope_with_log_volume": 0.04, "hydrostatic_bulk_modulus_GPa": 69.9}, "measured": ["The measured bulk modulus is 67 ± 8 GPa, at room temperature, by x-ray diffraction under pressure, on a single crystal (Turnbull et al., Inorganic Chemistry, 2022).", "Crystals usually soften as they warm, so a modulus that is measured at room temperature tends to lie below the true one at 0 K."], "ground_state": {"method": "r²SCAN", "program": "dft", "energy_above_hull_meV_per_atom": 6, "band_gap_eV": 1.27, "magnetic_order": "antiferromagnetic"}, "notes_on_the_results": {"notes": ["With 2% less and more volume (steps of 0.02 in ln V), and the shape and atoms relaxed, in the same magnetic order, the pressure changes by +1.53 and −1.26 GPa, which is a bulk modulus of 69.9 GPa. Each 1% of volume changes a by 0.16%, b by 0.39% and c by 0.52%, and the angles too.", "The r²SCAN gap changes by −8 meV when squeezed and by +2 meV when stretched, so dE/d ln V is 0.26 eV and dE/dP is −3.7 meV per GPa. The two sides differ, so that slope is rough.", "The least direct gap changes by +9 meV when squeezed and by −13 meV when stretched, so its dE/d ln V is −0.53 eV and its dE/dP is 7.6 meV per GPa.", "The integral of the spin density's size, which is 0.17 μB per atom, changes by −0.09% when squeezed and by +0.05% when stretched, so d ln m/d ln V is 0.04.", "A slope of under 1 eV in the volume is within the method's error, so even its sign is unsure.", "The remaining notes are on the crystal's structure and ground state.", "The crystal lies 6 meV per atom above another structure of this formula, a measured one (COD 9009357) in space group C2/c.", "Without a U, the gap in r²SCAN of a compound with moments on an open d shell can be several times too narrow."]}, "run_times": {"this_property": ["r²SCAN relaxation in a fixed cell, 11 runs (22 atoms, 160 k-points, spin-polarised): from 6.4 min (7 steps) to 14 min (8 steps) on 16 vCPUs (AMD EPYC), summing to 1.8 h.", "r²SCAN single point with band energies, 3 runs (22 atoms, 160 k-points, bands at 66 k-points, spin-polarised): 98 s to 3.5 min each on 16 vCPUs, summing to 7.6 min.", "Together these used 31 vCPU-hours."]}}